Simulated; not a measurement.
{"formula": "Ag3NSeO3", "space_group": "R3c", "property": "point defect", "of": {"defect": "Cl on O's site"}, "method": {"name": "r²SCAN supercell at one k-point, searched from several starting structures in PBEsol, corrected for its size, and set against HSE06's band edges", "program": "VASP 6.6.1, with our DFT code for the band edges and the permittivity, and pydefect 0.10.1 for the correction", "known_error": "Twenty donors' levels were 0.15 eV from measured ones on average, but the seven deeper than 0.1 eV were 0.4 off and the worst 1.4; formation energies were 0.5 eV off for Schottky and Frenkel pairs, nearly all in halides, and a like calculation of neutral oxygen vacancies was 0.8 eV off."}, "notes": ["Charges from +1 to −1 were calculated, in a supercell of 64 atoms whose images lie 10.5 Å apart. There, at one mean-value k-point, away from Γ, VASP relaxed ten defect structures with PBEsol, and then, with r²SCAN, the best at each charge that the defect held. A relaxation stops, often at its first step in the second functional, once it is predicted to gain under 4 meV more in the first or 8 meV in the second, and that gain is counted. One that runs out of steps may have up to 50 meV left. The size correction (after Kumagai and Oba) uses a static permittivity of 8.1 to 10.6 by axis.", "Only the nearest neighbours are listed, so longer bonds may be left out.", "The remaining notes are on the crystal's structure and ground state.", "r²SCAN puts Cu's and Ag's filled d levels too high, so such a compound's gap is typically 0.8 to 1.5 eV too narrow, and can close."], "caution": "Some of these results are doubtful; see the notes after them.", "structure": {"cell": {"a": 8.462, "c": 11.555}, "sites": [["Ag", "18b", 0.0609, 0.2614, 0], ["N", "6a", 0, 0, 0.068], ["Se", "6a", 0, 0, 0.2174], ["O", "18b", 0.0733, 0.2086, 0.2726]], "relaxed_in": "r²SCAN", "starting_structure": "a measured one from the Crystallography Open Database"}, "values": {"host_band_gap_eV": 1.85, "stable_charges": [0, -1], "further_charges_may_be_stable": true, "transition_levels": [{"charges": "0/-1", "above_valence_band_eV": 0.55, "below_conduction_band_eV": 1.3}], "formation_energy_with_fermi_level_at_valence_band_top_eV": {"0": 2.22, "-1": 2.77}, "formation_energy_with_fermi_level_in_mid_gap_eV": 1.84, "growth_for_these_energies": {"chemical_potentials_from_elements_at_0_K_eV": {"Cl": -1.35, "O": -0.99}, "in_equilibrium_with": ["the phases into which the crystal would decompose, in its place", "elemental Ag", "solid Ag₂SeO₃ from the Materials Project", "solid Ag₂Se from the Materials Project", "solid Ag₅Se₂Cl (structure by analogy)"]}, "unpaired_electrons": {"0": 1, "-1": 0}}, "ground_state": {"method": "r²SCAN", "program": "our DFT code", "energy_above_hull_meV_per_atom": 327, "magnetic_order": "none"}, "notes_on_the_results": {"notes": ["Aligned by the mean electrostatic potential, HSE06's valence-band top lies 0.63 eV below r²SCAN's, and its conduction-band bottom 0.30 eV above r²SCAN's, whose gap is 0.93 eV with the supercell's settings. Unless it is said below, a deep level stays put while those edges move, so its depth changes by that edge's shift.", "At a charge of 0 the hole has a wide orbital made of the band's own states, so that hole's energy is counted from the valence-band top, and moves with it from r²SCAN to HSE06.", "At a charge of 0, with one unpaired electron and 66% of the atoms' spin on three Ag, three N, one O and one Cl, it has 4 Ag at 2.35 to 2.85 Å and 1 Se at 2.82 Å, where O had 1 Se at 1.68 Å and 2 Ag at 2.18 to 2.78 Å, and lies 1.3 Å off the site. At a charge of −1, it has 4 Ag at 2.35 to 2.82 Å and 1 Se at 2.86 Å, where O had 1 Se at 1.68 Å and 2 Ag at 2.18 to 2.78 Å, and lies 1.4 Å off the site.", "By these energies the crystal can't form from N₂ and O₂ at 1000 K and 1 bar (−1.03 eV for N and −1.10 eV for O), so, of the growths that its competing phases allow, the one that needs the least of those gases is taken, whether or not it is the best. These energies put the crystal 325 meV per atom above its competing phases of other formulas, so it is taken as level with them, which narrows the chemical potentials' range or fixes them.", "The following capture's numbers are only for information, and aren't settled, since a carrier has a wide orbital, which so small a cell confines. At a charge of 0 the defect can capture an electron from the conduction-band bottom, which frees 1.30 eV. The atoms then move, by 2.9 amu^½ Å in mass-weighted distance, and give 0.23 eV to phonons, so the emission peaks at 1.08 eV. Of that relaxation, 0.12 eV is the correction for the cell's size, mostly for the ions' polarisation beyond it. The motion and its forces are only those within the cell. By the forces that set off that motion, the phonons' mean energy is 39 meV, and so the Huang–Rhys factor is 5.8. That makes the band 0.22 eV wide at half its height in the cold, and 0.28 eV at 300 K. The two states' parabolas cross 1.3 eV up, which is the classical barrier to capture without light. Any error in HSE06's gap passes into these energies.", "At a charge of −1 at least one starting structure didn't settle, or rearranged the whole cell, and is left out.", "These further numbers aren't settled. A state at a charge of +1 isn't counted, since a carrier is too loosely held for this method to be trusted on its energy. If it is counted, then by r²SCAN's own states, at +1, 0 and −1, (+1/0) lies 0.08 eV above the valence-band top. A carrier in a wide orbital is counted from its band edge there, and moves with it from r²SCAN to HSE06. The energy of so spread a hole depends on the cell. At its one k-point, the perfect crystal's highest filled level lies 0.07 eV below the valence-band top.", "By a count of its electrons it could be a donor, but no run at a positive charge gave a state that is counted. r²SCAN's valence band lies above HSE06's, and may cover a donor level. So any level near that band may be wrong, and a positive charge may be stable.", "No growth is in equilibrium with so unstable a crystal. Its own atoms' chemical potentials are on average 0.33 eV higher than those that are used, and one element's may be many times that, which would shift the formation energies, but not the levels."]}, "run_times": {"this_property": ["Our DFT code, r²SCAN single point (16 atoms, 50 k-points): 12 s on 4 vCPUs (AMD EPYC).", "Our DFT code, HSE06 single point (16 atoms, 80 k-points): 56 s on 16 vCPUs (AMD EPYC).", "Our DFT code, r²SCAN single point with band energies (16 atoms, 108 k-points, bands at 4 k-points): 10 s on 4 vCPUs (AMD EPYC).", "Our DFT code, r²SCAN DFPT Γ-point phonons, permittivity and Born charges with their ground state (16 atoms, 108 k-points, further k-points of its own for the field's response): 1.9 min on 16 vCPUs (AMD EPYC).", "pydefect, finite-size charge corrections, 11 runs: 2 to 3 s each on 4 vCPUs, summing to 29 s.", "Its runs, timed or not, include those on the perfect crystal, and any on an element, but not those behind its hull of competing phases."]}}